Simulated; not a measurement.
{"formula": "La2ZnP", "space_group": "Cmcm", "property": "Bader charges", "method": {"name": "r²SCAN+rVV10, with Bader's analysis of the density", "program": "our DFT code", "known_error": "In our tests on over 100 crystals, our DFT code's and VASP's mean charges of an element differed by 0.01 e in the median, and by about 0.3 e at most, in perchlorates, where our DFT code's match a calculation with all the electrons."}, "notes": ["Sites are numbered by element in the order of the structure's list, and are given only where an element's atoms differ by 0.05 e or more.", "A Bader charge is not an oxidation state: in a salt it's usually smaller, and in an alloy it also counts how the atoms share the space.", "Our own script averages the atoms' charges, and gives any maximum of the density on a bond between two like atoms of a non-metal or metalloid to those atoms.", "Electrons between the atoms, as in an electride, count as an atom's unless the density has a maximum there."], "caution": "The crystal's structure or ground state is in some doubt; see the notes after the results.", "values": {"mean_charges_e": {"La": 1.45, "Zn": -1.1, "P": -1.81}, "charges_of_unlike_sites_e": {"La1": 1.3, "La2": 1.61}, "mean_basin_volumes_Å3": {"La": 25.4, "Zn": 28.5, "P": 32.8}}, "structure": {"cell": {"a": 4.177, "b": 24.83, "c": 4.322}, "sites": [["La", "4c", 0, 0.0718, 0.25], ["La", "4c", 0, 0.309, 0.25], ["Zn", "4c", 0, 0.4683, 0.25], ["P", "4c", 0, 0.1894, 0.25]], "relaxed_in": "r²SCAN+rVV10", "starting_structure": "a calculated one from the Alexandria database"}, "ground_state": {"method": "r²SCAN+rVV10", "program": "our DFT code", "energy_above_hull_meV_per_atom": 47, "magnetic_order": "ferromagnetic"}, "notes_on_the_results": {"notes": ["The remaining notes are on the crystal's structure and ground state.", "DFT often gives a metal weak moments that the real one lacks, so this one's may not be real."]}, "run_times": {"this_property": ["Our DFT code, r²SCAN+rVV10 single point with Bader charges (8 atoms, 480 k-points, spin-polarised): 49 s on 16 vCPUs (AMD EPYC)."]}}